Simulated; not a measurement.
{"formula": "Y3CoNi3", "space_group": "C2/m", "property": "Bader charges", "method": {"name": "r²SCAN, with Bader's analysis of the density", "program": "our DFT code", "known_error": "In our tests on over 100 crystals, our DFT code's and VASP's mean charges of an element differed by 0.01 e in the median, and by about 0.3 e at most, in perchlorates, where our DFT code's match a calculation with all the electrons."}, "notes": ["Sites are numbered by element in the order of the structure's list, and are given only where an element's atoms differ by 0.05 e or more.", "A Bader charge is not an oxidation state: in a salt it's usually smaller, and in an alloy it also counts how the atoms share the space.", "Our own script averages the atoms' charges, and gives any maximum of the density on a bond between two like atoms of a non-metal or metalloid to those atoms.", "Electrons between the atoms, as in an electride, count as an atom's unless the density has a maximum there.", "The remaining notes are on the crystal's structure and ground state.", "r²SCAN puts the magnetic metals Cr, Fe and Co too low in energy beside many of their compounds, so one that has been made can seem unstable, most of all where that element is among its competing phases.", "r²SCAN can give a metal moments that are too large, or that the real one lacks, and can choose the wrong order."], "values": {"mean_charges_e": {"Y": 1.56, "Co": -0.81, "Ni": -1.29}, "charges_of_unlike_sites_e": {"Y1": 1.53, "Y2": 1.49, "Y3": 1.66, "Ni1": -0.97, "Ni2": -1.4, "Ni3": -1.49}, "mean_basin_volumes_Å3": {"Y": 16.5, "Co": 18.3, "Ni": 21.7}}, "structure": {"cell": {"a": 10.238, "b": 3.912, "c": 13.973, "beta": 108.22}, "sites": [["Y", "4i", 0.0421, 0, 0.2735], ["Y", "4i", 0.1743, 0, 0.577], ["Y", "4i", 0.3252, 0, 0.9], ["Co", "4i", 0.3912, 0, 0.1276], ["Ni", "4i", 0.0601, 0, 0.9406], ["Ni", "4i", 0.3327, 0, 0.2723], ["Ni", "4i", 0.4665, 0, 0.5752]], "relaxed_in": "r²SCAN", "starting_structure": "a calculated one from the Alexandria database"}, "ground_state": {"method": "r²SCAN", "program": "our DFT code", "energy_above_hull_meV_per_atom": 62, "magnetic_order": "antiferromagnetic"}, "run_times": {"this_property": ["Our DFT code, r²SCAN single point with Bader charges (28 atoms, 200 k-points, spin-polarised): 4.5 min on 16 vCPUs (AMD EPYC)."]}}